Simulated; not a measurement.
{"formula": "LaZn2", "space_group": "P-62m", "property": "relaxed structure and formation energy", "method": {"name": "r²SCAN", "program": "dft", "known_error": "On alloys and other crystals with few anions or none in our tests, it missed measured formation enthalpies by 0.05 eV per atom and volumes by 1.5% on average. Its competing phases and elements may have used any of our builds. Put on one zero, their energies agreed within 0.13 meV per atom in nine of ten, but about one magnetic run in fifty ended in another state."}, "notes": ["A learned potential took the relaxation's first steps, and DFT finished it. No distortion of lower symmetry was looked for, except any that an order of spins or orbitals brings, so the crystal may be unstable against one.", "The hull is built from a list of measured and predicted phases of these elements, in the same method. Most of those were relaxed by a learned potential and then loosely by DFT, which in a few left the potential's cell as it was.", "The states at the Fermi level are averaged over about 0.1 eV.", "A label such as Zn1 counts that element's sites, in the structure's order.", "The formation energy is relative to double hcp La and hcp Zn."], "values": {"formation_energy_eV_per_atom": -0.336, "energy_above_hull_meV_per_atom": 64, "cohesive_energy_eV_per_atom": 2.63, "band_gap_eV": 0.0, "states_at_fermi_level_per_eV_per_atom": 0.58, "unenhanced_sommerfeld_coefficient_mJ_per_K2_per_mol_of_atoms": 1.37, "density_g_per_cm3": 6.79, "volume_Å3_per_atom": 21.99, "magnetic_order": "none", "dimensions_of_bonding": 3, "is_polar": false, "nearest_neighbours_Å": {"Zn–Zn": 2.77, "La–Zn": 3.04}, "neighbours": {"La": "11 Zn at 3.04 to 3.47 Å and 4 La at 3.67 Å", "Zn1": "6 Zn at 2.77 Å and 3 La at 3.04 Å", "Zn2": "3 Zn at 2.84 Å and 6 La at 3.09 Å", "Zn3": "6 Zn (2 at 2.77, 2 at 2.78 and 2 at 2.84 Å) and 6 La (2 at 3.35 and 4 at 3.47 Å)"}, "lowest_mixture_of_other_formulas": [{"formula": "LaZn4", "space_group": "Cmcm", "share_of_atoms": 0.556, "formation_energy_eV_per_atom": -0.372, "structure_is_from": "the Materials Project"}, {"formula": "LaZn", "space_group": "Pm-3m", "share_of_atoms": 0.444, "formation_energy_eV_per_atom": -0.329, "structure_is_from": "the Materials Project"}], "energy_above_that_mixture_meV_per_atom": 17}, "measured": ["Measured on LaZn2 (Imma): formation enthalpy -0.3493 eV/atom (powder, 298 K, solution calorimetry in liquid tin).", "Measured on LaZn2 (Imma): formation enthalpy -101.1 kJ/mol (powder, 298 K, solution calorimetry in liquid tin).", "Measured on LaZn2 (Imma): formation enthalpy -101 kJ/mol (give or take 0.061, at 298 K, by solution calorimetry in tin).", "Measured on LaZn2 (Imma): volume 23.00 Å³/atom (diffraction)."], "structure": {"cell": {"a": 7.123, "c": 4.504}, "sites": [["La", "3f", 0.4271, 0, 0], ["Zn", "1a", 0, 0, 0], ["Zn", "2d", "1/3", "2/3", 0.5], ["Zn", "3g", 0.7744, 0, 0.5]], "relaxed_in": "r²SCAN", "before_relaxation": {"source": "a calculated one from the Alexandria database", "space_group": "P-62m", "cell": {"a": 7.165, "c": 4.532}, "sites": [["La", "3f", 0.4253, 0, 0], ["Zn", "1a", 0, 0, 0], ["Zn", "2d", "1/3", "2/3", 0.5], ["Zn", "3g", 0.7712, 0, 0.5]]}}, "notes_on_the_results": {"notes": ["The crystal lies 64 meV per atom above another structure of this formula, one from the Materials Project in space group Imma. That structure has a formation energy of −0.400 eV per atom and 22.2 Å³ per atom, and is listed with 6 atoms in its primitive cell. On its own mesh of k-points, that structure's gap is zero in r²SCAN. The Materials Project or the COD lists a sample in that space group.", "No lower state came from starting with parallel or opposed spins."]}, "run_times": {"relaxation_and_ground_state": ["The learned potential PET-MAD, first guess at the structure, which DFT may not use (9 atoms): 11 s on 4 vCPUs (AMD EPYC).", "r²SCAN single point, 9 runs: from 11 s (9 atoms, 200 k-points, light settings) to 35 s (9 atoms, 200 k-points, spin-polarised, light settings) on 4 vCPUs, summing to 3.5 min.", "r²SCAN single point, 3 runs (18 atoms, 144 k-points, spin-polarised, light settings): 25 to 49 s each on 16 vCPUs (Intel Xeon), summing to 1.7 min.", "r²SCAN relaxation (9 atoms, 225 k-points, 6 steps): 12 s on 4 vCPUs (AMD EPYC).", "r²SCAN single point with band energies (9 atoms, 324 k-points, bands at 116 k-points): 14 s on 16 vCPUs (Intel Xeon).", "Together these used 46 vCPU-minutes."]}}